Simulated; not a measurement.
{"formula": "Ca2Yb(BO3)2", "space_group": "C2/m", "property": "optical response and colour of a metal", "method": {"name": "r²SCAN", "program": "dft", "known_error": "In our tests on 21 metals, its reflectance near 633 nm missed the measured one by 4 percentage points in the median, but by 19 to 28 in copper, TiN and AuAl₂, and in an earlier test by 38 in VN."}, "notes": ["The spectrum is that of independent particles, without local fields or spin–orbit coupling. The free electrons' damping isn't calculated, but taken as 0.1 eV. The transitions between bands are smeared by 0.1 eV, and their lifetimes, which would smooth peaks and dips, are left out.", "A reflectance is a flat surface's at normal incidence, and the colour is that of its mirror reflection in daylight. They and ε are means over polarisations. The film is free-standing and has that mean ε, and the sunlight is AM1.5G. The sphere is far smaller than the wavelength, and a value for a range is a mean over photon energy.", "Correlation, which makes the electrons of a narrow f band heavier, is left out, so the real plasma energies are probably lower. r²SCAN misplaces the f levels of Yb, so the transitions from or to them are unreliable.", "The remaining notes are on the crystal's structure and ground state.", "r²SCAN binds trivalent Yb too weakly, by about 0.6 eV for each Yb atom beyond its usual error, and divalent YbCl₂ by 0.4, in our tests against measurement."], "caution": "Some of these results are doubtful; see the notes after them.", "values": {"unscreened_plasma_energy_of_free_electrons_eV": null, "polarisation_of_plasmon_and_onset": "none, as they are those of the mean ε", "lowest_plasmon_eV": null, "interband_onset_eV": null, "reflectance_percent": {"450 nm": 10, "550 nm": 8, "633 nm": 7, "650 nm": 8}, "permittivity_at_633_nm": {"ε1": 2.5, "ε2": 1.0}, "interband_ε2": {"0.5 eV": 2.4, "0.75 eV": 2.0, "1 eV": 2.5, "1.25 eV": 1.6, "1.5 eV": 0.82, "2 eV": 0.82, "3 eV": 0.99, "5 eV": 0.24}, "colour_CIELAB": {"L*": 33, "a*": 0, "b*": -7, "C*": 7}, "sunlight_absorbed_by_an_opaque_piece_percent": 90, "daylight_through_a_10_nm_film_percent": 92, "width_of_hyperbolic_range_eV": 0.0, "absorption_of_a_small_sphere_in_water_um2_per_um3": {"400 to 700 nm": 4.8, "700 to 1350 nm": 4.8}, "mean_interband_ε2_from_800_to_2500_nm": 1.9}, "structure": {"cell": {"a": 8.943, "b": 5.189, "c": 6.276, "beta": 118.79}, "sites": [["Ca", "4i", 0.2024, 0, 0.6751], ["Yb", "2a", 0, 0, 0], ["B", "4i", 0.4606, 0, 0.2546], ["O", "4i", 0.2866, 0, 0.1286], ["O", "8j", 0.0534, 0.2717, 0.3183]], "relaxed_in": "r²SCAN", "starting_structure": "a calculated one from the Alexandria database"}, "ground_state": {"method": "r²SCAN", "program": "dft", "energy_above_hull_meV_per_atom": 90, "magnetic_order": "none"}, "notes_on_the_results": {"notes": ["In this method it is a semimetal, whose few free carriers depend on how the Fermi level is smeared. Their plasma energy comes out about 0.6 eV (0.7 at 5° from c, 0.6 along b and 0.6 nearly perpendicular to the bc plane), which is too rough to count as a value, and the plasmon gets none either.", "Up to 8 eV, the mean ε₂ of the transitions between bands has local peaks of 2.5 at 1.0 eV, 1.7 at 1.8 eV and 1.0 at 2.9 eV. It is already over 1 at 0.3 eV, the lowest energy that is looked at, so no onset is given. But it falls under 1 higher up. Counting only energies below 5 eV, it stays there longest from 2.99 eV, and that stretch ends at 6.50 eV.", "At 633 nm, depending on the polarisation, the reflectance runs from 6 to 9%, a contrast of 3 points.", "Between 0.5 and 5 eV, a small sphere of it in water absorbs with its most prominent peak at 1.84 eV, where its cross-section for each volume is 7.9 μm² per μm³ and ε is 2.0 + 2.2i for the polarisation that absorbs most. The sphere's plasmon needs ε₁ near −3.5 and a small ε₂.", "The remaining notes are on the crystal's structure and ground state.", "r²SCAN puts ytterbium's filled 4f states too high, which often closes a gap. In that functional the crystal's electrons nearly fill whole bands, so the real one may well be a semiconductor.", "Spin–orbit coupling takes the ground state's density of states at the Fermi level from 0.18 to 0.00 per eV per atom."]}, "run_times": {"this_property": ["r²SCAN single point with independent-particle optics (11 atoms, 480 k-points, 120-point k-mesh for the optics, 101 bands, k·p interpolation between the k-points): 42 s on 16 vCPUs (Intel Xeon)."]}}